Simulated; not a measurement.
{"series": "Responses to fields and strains: Fluorite oxides with 2 Ba on cation sites and 2 anion vacancies, in a cell of 32 formula units, as a (111) film at +2% strain", "what_changes": "the host", "about": "These values are gathered from the members' own records, and the series may have further members that aren't given here. A pair of members is compared in the methods that have both. The methods disagree on it if two put it in opposite orders, each by more than any stated margin, and it's otherwise too close to tell if one is within that margin. Signs are counted likewise. A percentage is null where the mean size is within the margin. Agreement between methods doesn't show that they're right.", "quantities": [{"quantity": "the polar phase's static permittivity normal to the film", "methods_and_checks": ["DFT, for one domain at 0 K, from structures that the learned potential PET-MAD proposed. Each functional has its own relaxations. Against measurements, the static permittivity of stress-free cells in r²SCAN+rVV10 had errors of −31 to +145% (8 values) in HfO2 and its alloys and −11 to +27% (6 values) in ZrO2 and its alloys."], "members": [{"member": "Hf0.5Zr0.5O2", "note": "In every method the polar cell lies 27 to 31% of the way from the pure phase to the tetragonal phase, so its piezoelectric constants can be far from an undistorted one's.", "r²SCAN+rVV10": 27.0, "r²SCAN": 31.4, "PBEsol": 29.9, "LDA": 26.2}, {"member": "HfO2", "note": "In r²SCAN and PBEsol the polar cell lies 26 to 28% of the way from the pure phase to the tetragonal phase, so its piezoelectric constants can be far from an undistorted one's.", "r²SCAN+rVV10": 26.9, "r²SCAN": 31.1, "PBEsol": 29.6, "LDA": 25.7}, {"member": "ZrO2", "note": "In every method the polar cell lies 32 to 37% of the way from the pure phase to the tetragonal phase, so its piezoelectric constants can be far from an undistorted one's.", "r²SCAN+rVV10": 38.0, "r²SCAN": 33.1, "PBEsol": 32.0, "LDA": 29.6}], "agreement": {"margin": 0.3, "all methods": {"on_each_member's_sign": {"agree": 3, "disagree": 0}, "on_each_pair's_order": {"agree": 2, "disagree": 0, "too_close_to_tell": 1}}, "r²SCAN against r²SCAN+rVV10": {"on_each_member's_sign": {"agree": 3, "disagree": 0}, "on_each_pair's_order": {"agree": 2, "disagree": 0, "too_close_to_tell": 1}, "mean_difference": 1.23, "mean_absolute_difference_as_percent_of_the_mean_size": 14.7, "mean_absolute_difference_in_changes_between_members_as_percent_of_their_mean_size": 83.8}, "PBEsol against r²SCAN+rVV10": {"on_each_member's_sign": {"agree": 3, "disagree": 0}, "on_each_pair's_order": {"agree": 2, "disagree": 0, "too_close_to_tell": 1}, "mean_difference": -0.133, "mean_absolute_difference_as_percent_of_the_mean_size": 12.6, "mean_absolute_difference_in_changes_between_members_as_percent_of_their_mean_size": 80.2}, "LDA against r²SCAN+rVV10": {"on_each_member's_sign": {"agree": 3, "disagree": 0}, "on_each_pair's_order": {"agree": 2, "disagree": 0, "too_close_to_tell": 1}, "mean_difference": -3.47, "mean_absolute_difference_as_percent_of_the_mean_size": 11.3, "mean_absolute_difference_in_changes_between_members_as_percent_of_their_mean_size": 68.5}}}, {"quantity": "the polar phase's e33, in C/m²", "methods_and_checks": ["DFT, for one domain at 0 K, from structures that the learned potential PET-MAD proposed. Each functional has its own relaxations. Signs are for an axis along the polarisation, as counted from the fluorite structure. This quantity wasn't checked against measurements in HfO2 or ZrO2."], "members": [{"member": "Hf0.5Zr0.5O2", "note": "In every method the polar cell lies 27 to 31% of the way from the pure phase to the tetragonal phase, so its piezoelectric constants can be far from an undistorted one's.", "r²SCAN": -2.63, "PBEsol": -2.01, "LDA": -1.53}, {"member": "HfO2", "note": "In r²SCAN and PBEsol the polar cell lies 26 to 28% of the way from the pure phase to the tetragonal phase, so its piezoelectric constants can be far from an undistorted one's.", "r²SCAN": -2.66, "PBEsol": -2.12}, {"member": "ZrO2", "note": "In every method the polar cell lies 32 to 37% of the way from the pure phase to the tetragonal phase, so its piezoelectric constants can be far from an undistorted one's.", "r²SCAN": -2.08, "PBEsol": -1.97, "LDA": -1.77}]}, {"quantity": "the polar phase's d33 with its plane clamped, in pm/V", "methods_and_checks": ["DFT, for one domain at 0 K, from structures that the learned potential PET-MAD proposed. Each functional has its own relaxations. Signs are for an axis along the polarisation, as counted from the fluorite structure. This quantity wasn't checked against measurements in HfO2 or ZrO2."], "members": [{"member": "Hf0.5Zr0.5O2", "note": "In every method the polar cell lies 27 to 31% of the way from the pure phase to the tetragonal phase, so its piezoelectric constants can be far from an undistorted one's.", "r²SCAN": 0.27, "PBEsol": 0.2, "LDA": -0.75}, {"member": "HfO2", "note": "In r²SCAN and PBEsol the polar cell lies 26 to 28% of the way from the pure phase to the tetragonal phase, so its piezoelectric constants can be far from an undistorted one's.", "r²SCAN": 5.2, "PBEsol": 2.5, "LDA": 0.96}, {"member": "ZrO2", "note": "In every method the polar cell lies 32 to 37% of the way from the pure phase to the tetragonal phase, so its piezoelectric constants can be far from an undistorted one's.", "r²SCAN": 1.56, "PBEsol": 0.55, "LDA": 0.23}]}, {"quantity": "the tetragonal phase's static permittivity normal to the film, with its fourfold axis at about 55° to the film's normal", "methods_and_checks": ["DFT, for one domain at 0 K, from structures that the learned potential PET-MAD proposed. Each functional has its own relaxations. Against measurements, the static permittivity of stress-free cells in r²SCAN+rVV10 had errors of −31 to +145% (8 values) in HfO2 and its alloys and −11 to +27% (6 values) in ZrO2 and its alloys."], "members": [{"member": "Hf0.5Zr0.5O2", "note": "In every method the tetragonal cell has distorted with the cell's own period, and only 27 to 31% of the Hf and Zr that could have eight bonds keep them. That can halve its permittivity.", "r²SCAN+rVV10": 26.7, "r²SCAN": 30.7, "PBEsol": 29.5, "LDA": 26.9}, {"member": "HfO2", "note": "In every method the tetragonal cell has distorted with the cell's own period, and only 13 to 18% of the Hf and Zr that could have eight bonds keep them. That can halve its permittivity.", "r²SCAN+rVV10": 23.9, "r²SCAN": 25.0, "PBEsol": 25.0, "LDA": 23.8}, {"member": "ZrO2", "note": "In every method the tetragonal cell has distorted with the cell's own period, and only 22 to 44% of the Hf and Zr that could have eight bonds keep them. That can halve its permittivity.", "r²SCAN+rVV10": 28.9, "r²SCAN": 32.1, "PBEsol": 29.3, "LDA": 27.6}], "agreement": {"margin": 0.3, "all methods": {"on_each_member's_sign": {"agree": 3, "disagree": 0}, "on_each_pair's_order": {"agree": 2, "disagree": 0, "too_close_to_tell": 1}}, "r²SCAN against r²SCAN+rVV10": {"on_each_member's_sign": {"agree": 3, "disagree": 0}, "on_each_pair's_order": {"agree": 3, "disagree": 0}, "mean_difference": 2.77, "mean_absolute_difference_as_percent_of_the_mean_size": 10.4, "mean_absolute_difference_in_changes_between_members_as_percent_of_their_mean_size": 58.0}, "PBEsol against r²SCAN+rVV10": {"on_each_member's_sign": {"agree": 3, "disagree": 0}, "on_each_pair's_order": {"agree": 2, "disagree": 0, "too_close_to_tell": 1}, "mean_difference": 1.43, "mean_absolute_difference_as_percent_of_the_mean_size": 5.4, "mean_absolute_difference_in_changes_between_members_as_percent_of_their_mean_size": 48.0}, "LDA against r²SCAN+rVV10": {"on_each_member's_sign": {"agree": 3, "disagree": 0}, "on_each_pair's_order": {"agree": 3, "disagree": 0}, "mean_difference": -0.4, "mean_absolute_difference_as_percent_of_the_mean_size": 2.0, "mean_absolute_difference_in_changes_between_members_as_percent_of_their_mean_size": 30.0}}}, {"quantity": "the monoclinic phase's static permittivity normal to the film, with its long axis (when stress-free) at about 55° to the film's normal, its twofold axis at about 55° to the film's normal and the normal within its obtuse angle", "methods_and_checks": ["DFT, for one domain at 0 K, from structures that the learned potential PET-MAD proposed. Each functional has its own relaxations. Against measurements, the static permittivity of stress-free cells in r²SCAN+rVV10 had errors of −31 to +145% (8 values) in HfO2 and its alloys and −11 to +27% (6 values) in ZrO2 and its alloys."], "members": [{"member": "Hf0.5Zr0.5O2", "r²SCAN+rVV10": 20.9, "r²SCAN": 21.4, "PBEsol": 21.8, "LDA": 20.5}, {"member": "ZrO2", "r²SCAN+rVV10": 22.6, "r²SCAN": 23.1, "PBEsol": 23.4, "LDA": 21.8}], "agreement": {"margin": 0.2, "all methods": {"on_each_member's_sign": {"agree": 2, "disagree": 0}, "on_each_pair's_order": {"agree": 1, "disagree": 0}}, "r²SCAN against r²SCAN+rVV10": {"on_each_member's_sign": {"agree": 2, "disagree": 0}, "on_each_pair's_order": {"agree": 1, "disagree": 0}, "mean_difference": 0.5, "mean_absolute_difference_as_percent_of_the_mean_size": 2.3, "mean_absolute_difference_in_changes_between_members_as_percent_of_their_mean_size": 0.0}, "PBEsol against r²SCAN+rVV10": {"on_each_member's_sign": {"agree": 2, "disagree": 0}, "on_each_pair's_order": {"agree": 1, "disagree": 0}, "mean_difference": 0.85, "mean_absolute_difference_as_percent_of_the_mean_size": 3.9, "mean_absolute_difference_in_changes_between_members_as_percent_of_their_mean_size": 5.9}, "LDA against r²SCAN+rVV10": {"on_each_member's_sign": {"agree": 2, "disagree": 0}, "on_each_pair's_order": {"agree": 1, "disagree": 0}, "mean_difference": -0.6, "mean_absolute_difference_as_percent_of_the_mean_size": 2.8, "mean_absolute_difference_in_changes_between_members_as_percent_of_their_mean_size": 23.5}}}]}